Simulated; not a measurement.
{"formula": "TlFePuO6", "space_group": "C2/c", "property": "relaxed structure and formation energy", "method": {"name": "r²SCAN+U (U = 2.5 eV on Fe and 1 eV on Pu)", "program": "dft", "known_error": "On 18 oxides and halides of Np and Pu in our tests, each left out of the fit of its elements' energies, it missed measured formation enthalpies by 0.04 eV per atom on average, but, partly against estimated enthalpies, it put some halides 0.05 to 0.27 too low."}, "notes": ["A learned potential took the relaxation's first steps, and DFT finished it. No distortion of lower symmetry was looked for, except any that an order of spins or orbitals brings, so the crystal may be unstable against one.", "The values with spin–orbit coupling rest on a further run, with no atom moved and the spins started along c. All the others leave it out.", "The hull is built from a list of measured and predicted phases of these elements, in the same method. Most of those were relaxed by a learned potential and then loosely by DFT, which in a few left the potential's cell as it was.", "The energies of the metals with a U, and of O₂, F₂ and Cl₂, each have a shift that is fitted to measured formation enthalpies.", "The density takes Pu's mass number as 244.", "A label such as O1 counts that element's sites, in the structure's order.", "The formation energy is relative to hcp Tl, Fe's fitted energy, Pu's fitted energy and O₂'s fitted energy.", "Our list of phases has no other structure of this formula, so none was compared.", "The moments on plutonium are the spins alone, without the orbital moment, which opposes the spin and is usually as large or larger. The real moments on plutonium, and their order, may be quite different, or they may vanish.", "Plutonium has no stable isotope, so this crystal is radioactive.", "Its gap is called direct or indirect in the zone of the magnetic cell, which is twice as large as the crystal's primitive cell and folds its bands.", "The formation energy isn't corrected for spin–orbit coupling.", "In our tests on oxides, the gap in r²SCAN with a U missed measured ones by 0.5 eV on average, and was about as often too wide as too narrow.", "With spin–orbit coupling a gap in r²SCAN+U is usually too narrow, so it needn't be nearer the real one than the gap without.", "r²SCAN+U can choose the wrong magnetic order, or give one to a crystal that really has none."], "caution": "Some of these results are doubtful; see the notes after them.", "structure": {"cell": {"a": 5.579, "b": 9.018, "c": 9.53, "beta": 91.14}, "sites": [["Tl", "4a", 0, 0, 0], ["Fe", "4e", 0, 0.3086, 0.25], ["Pu", "4e", 0, 0.6494, 0.25], ["O", "8f", 0.1395, 0.4853, 0.1393], ["O", "8f", 0.1553, 0.1628, 0.128], ["O", "8f", 0.1803, 0.1981, 0.6427]], "relaxed_in": "r²SCAN+U (U = 2.5 eV on Fe and 1 eV on Pu)", "before_relaxation": {"source": "a calculated one from the Alexandria database", "space_group": "P-31c", "cell": {"a": 5.395, "c": 9.666}, "sites": [["Tl", "2b", 0, 0, 0], ["Fe", "2c", "1/3", "2/3", 0.25], ["Pu", "2d", "2/3", "1/3", 0.25], ["O", "12i", 0.0035, 0.3574, 0.1373]]}}, "values": {"formation_energy_eV_per_atom": -1.764, "energy_above_hull_meV_per_atom": 156, "band_gap_eV": 1.37, "gap_is_direct": false, "least_direct_gap_eV": 1.4, "density_g_per_cm3": 8.32, "volume_Å3_per_atom": 13.32, "magnetic_order": "antiferromagnetic", "kind_of_order_is_decided_in_this_method": true, "net_moment_μB_per_formula_unit": 0.0, "band_gap_with_spin_orbit_eV": 1.25, "dimensions_of_bonding": 3, "is_polar": false, "nearest_neighbours_Å": {"Fe–O": 1.97, "Pu–O": 1.99, "Tl–O": 2.09}, "neighbours": {"Tl": "6 O (2 at 2.09, 2 at 2.44 and 2 at 2.45 Å, the nearest two 180° apart)", "Fe": "6 O (2 at 1.97, 2 at 2.04 and 2 at 2.07 Å) [FeO₆ octahedron, angles 79 to 96°]", "Pu": "6 O (2 at 1.99, 2 at 2.00 and 2 at 2.23 Å) [PuO₆ octahedron, uneven bonds, angles 78 to 98°]", "O1": "1 Pu at 1.99 Å, 1 Fe at 2.07 Å and 1 Tl at 2.44 Å", "O2": "1 Fe at 1.97 Å, 1 Tl at 2.09 Å and 1 Pu at 2.23 Å", "O3": "1 Pu at 2.00 Å, 1 Fe at 2.04 Å and 1 Tl at 2.45 Å"}, "shortest_distances_of_other_pairs_Å": {"Fe–Pu": 3.07, "Tl–Fe": 3.66, "Tl–Pu": 3.87}, "lowest_mixture_of_other_formulas": [{"formula": "PuO2", "space_group": "Fm-3m", "share_of_atoms": 0.333, "formation_energy_eV_per_atom": -3.613, "structure_is_from": "the Materials Project"}, {"formula": "Fe2O3", "space_group": "R-3c", "share_of_atoms": 0.278, "formation_energy_eV_per_atom": -1.703, "structure_is_from": "the Materials Project"}, {"formula": "Tl2O3", "space_group": "Ia-3", "share_of_atoms": 0.278, "formation_energy_eV_per_atom": -0.872, "structure_is_from": "the Materials Project"}, {"formula": "O2", "share_of_atoms": 0.111}], "energy_above_that_mixture_meV_per_atom": 156}, "notes_on_the_results": {"notes": ["The crystal's relaxation began in space group P-31c with 18 atoms in the primitive cell, and didn't keep that symmetry.", "Through its 6 O, Tl shares corners with 6 Fe and 6 Pu. Through its 6 O, Fe shares edges with 3 Pu, and corners with 6 Tl. Through its 6 O, Pu shares edges with 3 Fe, and corners with 6 Tl.", "Occupations of the d and f shells' natural orbitals, out of 1 for each spin, with U = 2.5 eV on Fe and 1 eV on Pu: Fe, majority 1.00 × 2, 0.99 × 2, 0.98 and minority 0.27, 0.26, 0.11, 0.09 × 2; Pu, majority 0.99, 0.98, 0.55, 0.48, 0.25, 0.23, 0.16 and minority 0.32, 0.31, 0.18, 0.15, 0.13, 0.09, 0.01. These 5f orbitals are found without spin–orbit coupling, which would mix them, so the real states are combinations of them.", "The electrons with a U may settle in several states, and this is the lowest that a search found in this cell. The orbitals with a U have less symmetry than the starting structure, and the atoms were free to follow. An order of f orbitals can distort a crystal far more here than it really does.", "Its band edges weren't searched for again with spin–orbit coupling, so its gap with that may be too wide."]}, "run_times": {"relaxation_and_ground_state": ["The learned potential PET-OMat, first guess at the structure, which DFT may not use (18 atoms): 10 s on 4 vCPUs (AMD EPYC).", "r²SCAN+U single point, 28 runs: from 13 s (18 atoms, 24 k-points, light settings) to 8.4 min (18 atoms, 48 k-points, spin-polarised) on 4 vCPUs, summing to 39 min.", "r²SCAN+U single point, 18 runs (spin-polarised): from 17 s (36 atoms, 15 k-points, light settings) to 2.2 min (18 atoms, 180 k-points) on 16 vCPUs, summing to 13 min.", "r²SCAN+U search for the lowest filling of the orbitals, 4 runs (spin-polarised, light settings): from 37 s (36 atoms, 6 k-points) to 2.7 min (18 atoms, 12 k-points) on 4 vCPUs, summing to 6.1 min.", "r²SCAN+U relaxation, 7 runs (spin-polarised): from 78 s (18 atoms, 108 k-points, 7 steps) to 31 min (18 atoms, 75 k-points, 33 steps) on 16 vCPUs, summing to 64 min.", "r²SCAN+U relaxation, with its SCF unconverged (18 atoms, 75 k-points, spin-polarised, 7 steps): 9.5 min on 16 vCPUs (Intel Xeon).", "r²SCAN+U single point with band energies, 3 runs (36 atoms, spin-polarised): from 61 s (12 k-points, bands at 15 k-points) to 4.9 min (90 k-points, bands at 48 k-points) on 16 vCPUs, summing to 7.2 min.", "r²SCAN+U+SOC single point with band energies (36 atoms, 12 k-points, bands at 15 k-points): 7.7 min on 16 vCPUs (Intel Xeon).", "Together these used 30 vCPU-hours."]}}